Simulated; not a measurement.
{"formula": "HgBeS2", "space_group": "I-42d", "property": "surface energy and band edges", "of": {"face": "(1 1 0)", "termination": "S, with HgBe at 0.26 Å beneath it as cut"}, "method": {"name": "r²SCAN on a slab, with HSE06 for the band edges that are marked so", "program": "dft", "known_error": "In our tests on ten faces, ionisation energies were on average 0.4 eV off in HSE06 and 0.8 in r²SCAN, and up to 1.1 and 1.7 too low (MgO), and seven faces' affinities 0.3 and 0.4 eV off on average, and up to 0.9 and 1.2; the surface energy is untested."}, "notes": ["The cut breaks 5.0 Be–S (2.12 Å) and 5.0 Hg–S (2.56 Å) bonds per nm², for the two new faces together.", "The slab is bare and stoichiometric. A learned potential (PET-OMat) chose its cut and starting positions, from which r²SCAN relaxed it, with its middle held. A reconstruction may have been missed.", "The values leave out spin–orbit coupling.", "The remaining notes are on the crystal's structure and ground state.", "The gap in r²SCAN is typically 20 to 30% too narrow, by our tests."], "values": {"surface_energy_J_per_m2": 0.42, "ionisation_energy_eV": 6.11, "electron_affinity_eV": 4.22, "ionisation_energy_hse06_eV": 6.46, "electron_affinity_hse06_eV": 3.97, "gap_at_face_eV": 1.89, "tensile_surface_stress_averaged_over_directions_N_per_m": 0.4, "outer_atoms_move_out_from_slab_middle_A": {"S": 0.1}}, "structure": {"cell": {"a": 5.481, "c": 10.228}, "sites": [["Hg", "4a", 0, 0, 0], ["Be", "4b", 0, 0, 0.5], ["S", "8d", 0.3182, 0.25, 0.125]], "relaxed_in": "r²SCAN", "starting_structure": "a calculated one from the Alexandria database", "slab": {"atoms": 40, "thickness_A": 19.4, "surface_cell": {"a": 6.42, "b": 6.42, "gamma": 105.7}}}, "ground_state": {"method": "r²SCAN", "program": "dft", "energy_above_hull_meV_per_atom": 45, "magnetic_order": "none"}, "run_times": {"this_property": ["The learned potential PET-OMat, first guess at the structure, which DFT may not use (8 atoms): 20 s on 4 vCPUs (Intel Xeon).", "The learned potential PET-OMat, screening and relaxations of candidate slabs, 3 runs (at most 128 atoms): from 51 s (1 face) to 5.2 min (13 faces) on 16 vCPUs (AMD EPYC), summing to 7.4 min.", "r²SCAN relaxation in a fixed cell, 9 runs (cell with vacuum): from 13 s (24 atoms, 9 k-points, 6 steps) to 2.5 min (80 atoms, 6 k-points, 7 steps) on 16 vCPUs, summing to 8.2 min.", "r²SCAN relaxation in a fixed cell (48 atoms, 6 k-points, cell with vacuum, 5 steps): 4 s on one H100 GPU.", "r²SCAN single point, 8 runs: from 5 s (8 atoms, 104 k-points) to 42 s (48 atoms, 3 k-points, cell with vacuum) on 4 vCPUs, summing to 3.0 min.", "r²SCAN single point, 15 runs: from 15 s (48 atoms, 8 k-points, cell with vacuum) to 5.9 min (80 atoms, 54 k-points, cell with vacuum) on 16 vCPUs (Intel Xeon), summing to 19 min.", "r²SCAN single point with band energies, 5 runs (cell with vacuum): from 45 s (40 atoms, 16 k-points, bands at 20 k-points) to 3.5 min (80 atoms, 8 k-points, bands at 17 k-points) on 16 vCPUs (Intel Xeon), summing to 10 min.", "r²SCAN single point with band energies (8 atoms, 75 k-points, bands at 1 k-point): 6 s on 4 vCPUs (Intel Xeon).", "HSE06 single point with band energies (8 atoms, 75 k-points, bands at 1 k-point): 17 s on 16 vCPUs (AMD EPYC).", "HSE06 single point, 4 runs (cell with vacuum): from 22 s (24 atoms, 4 k-points) to 1.9 min (48 atoms, 6 k-points) on 16 vCPUs (Intel Xeon), summing to 4.8 min.", "Together these used 14 vCPU-hours and 4 s of an H100.", "These runs were for 5 cuts of its faces together."]}}